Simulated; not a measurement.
{"formula": "NaCuCrCl6", "space_group": "C2", "property": "magnetic ground state among collinear orders", "method": {"name": "r²SCAN+U (U = 3 eV on Cu and 1 eV on Cr)", "program": "dft", "known_error": "On oxides and halides with a U in our tests, it told rightly whether a magnet has a net moment or is an antiferromagnet in 158 of 184, missed measured ordered moments by 0.3 μB on average, and gave an order to 10 of 11 that really have none. Its competing phases and elements may have used any of our builds. Put on one zero, their energies agreed within 0.13 meV per atom in nine of ten, but about one magnetic run in fifty ended in another state."}, "notes": ["The moments are spins alone, and a site's is that within a sphere whose radius is about 0.4 of its atom's shortest bond.", "A label such as Cl1 counts that element's sites, in the structure's order.", "In our tests on five chlorides and bromides, the gap in r²SCAN with a U was up to 1.5 eV too narrow.", "With a U, an order of the d orbitals can distort a crystal far more than it really does."], "caution": "Some of these results are doubtful; see the notes after them.", "structure": {"cell": {"a": 6.37, "b": 10.42, "c": 6.136, "beta": 92.88}, "sites": [["Na", "2a", 0, 0, 0], ["Cu", "2b", 0, 0.6696, 0.5], ["Cr", "2b", 0, 0.3328, 0.5], ["Cl", "4c", 0.1318, 0.5046, 0.7236], ["Cl", "4c", 0.1626, 0.1865, 0.7364], ["Cl", "4c", 0.189, 0.8249, 0.7014]], "relaxed_in": "r²SCAN+U (U = 3 eV on Cu and 1 eV on Cr)", "starting_structure": "a calculated one from the Alexandria database"}, "values": {"magnetic_order": "antiferromagnetic", "kind_of_order_is_decided_in_this_method": true, "net_moment_μB_per_formula_unit": 0.0, "site_moments_μB": {"Cu": [0.61, -0.61], "Cr": [2.71, -2.71], "Cl1": [0.06, -0.06], "Cl3": [0.09, -0.09]}, "list_of_orders": [{"order": "the ground state's order (spins opposed in none of the Cr–Cu pairs at 3.50 Å, all at 3.62 Å, all of the Cu–Cu pairs at 6.11 Å and none at 6.14 Å)", "energy_meV_per_magnetic_atom": -12.1}, {"order": "spins opposed in none of the Cr–Cu pairs at 3.50 Å, all at 3.62 Å, all of the Cu–Cu pairs at 6.11 Å and all at 6.14 Å", "energy_meV_per_magnetic_atom": -11.8}, {"order": "Cr opposed to Cu (spins opposed in all of the Cr–Cu pairs at 3.50 Å, all at 3.62 Å, none of the Cu–Cu pairs at 6.11 Å and none at 6.14 Å)", "energy_meV_per_magnetic_atom": -10.5}, {"order": "parallel spins", "energy_meV_per_magnetic_atom": 0}]}, "ground_state": {"method": "r²SCAN+U", "program": "dft", "energy_above_hull_meV_per_atom": 27}, "notes_on_the_results": {"notes": ["By their coarse meshes of k-points, the list's energies can be several meV off.", "The crystal's relaxation began in space group P312 with 9 atoms in the primitive cell, and didn't keep that symmetry.", "Spins are parallel out to 3.51 Å, and opposed in all of the Cr–Cu pairs at 3.61 Å. The spins form alternating (100) layers, 3.2 Å apart.", "This is the lowest state found from 15 collinear starts. The list's distances and energies, per Cu or Cr atom, are from rougher runs with fewer k-points, on the structure relaxed from parallel spins. With the two compared states relaxed and with the full k-points, this state lies 12.5 meV per Cu or Cr atom below parallel spins. The list leaves out further states, from −10.5 up.", "The electrons with a U may settle in several states, and this is the lowest that a search found in this cell. The orbitals with a U have less symmetry than the starting structure, and the atoms were free to follow. A run that starts from free atoms' orbitals, with high parallel spins, ends instead in a metal. That lies 25 meV per atom above the lowest state that a search of the orbitals finds, with both on a starting guess that a learned potential had relaxed and DFT hadn't."]}}